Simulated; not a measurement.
{"formula": "Sr2Zn2GeSi", "space_group": "P-6m2", "property": "relaxed structure and formation energy", "method": {"name": "r²SCAN", "program": "dft", "known_error": "On alloys and other crystals with few anions or none in our tests, it missed measured formation enthalpies by 0.05 eV per atom and volumes by 1.5% on average. Its competing phases and elements may have used one too. Put on one zero, their energies agreed within 0.13 meV per atom in nine of ten, but about one magnetic run in fifty ended in another state."}, "notes": ["A learned potential took the relaxation's first steps, and DFT finished it. No distortion of lower symmetry was looked for, except any that an order of spins or orbitals brings, so the crystal may be unstable against one.", "The hull is built from a list of measured and predicted phases of these elements, in the same method. Most of those were relaxed by a learned potential and then loosely by DFT, which in a few left the potential's cell as it was.", "The states at the Fermi level are averaged over about 0.1 eV.", "A label such as Zn1 counts that element's sites, in the structure's order.", "Our list of phases has no other structure of this formula, so none was compared."], "values": {"formation_energy_eV_per_atom": -0.574, "energy_above_hull_meV_per_atom": 1, "cohesive_energy_eV_per_atom": 3.09, "band_gap_eV": 0.0, "states_at_fermi_level_per_eV_per_atom": 0.16, "unenhanced_sommerfeld_coefficient_mJ_per_K2_per_mol_of_atoms": 0.37, "density_g_per_cm3": 4.66, "volume_Å3_per_atom": 24.14, "magnetic_order": "none", "dimensions_of_bonding": 3, "is_polar": false, "nearest_neighbours_Å": {"Zn–Ge": 2.49, "Zn–Si": 2.49, "Sr–Zn": 3.35}, "neighbours": {"Sr": "6 Zn (3 at 3.35 and 3 at 3.36 Å), 3 Si at 3.35 Å and 3 Ge at 3.36 Å", "Zn1": "3 Si at 2.49 Å and 6 Sr at 3.35 Å", "Zn2": "3 Ge at 2.49 Å and 6 Sr at 3.36 Å", "Ge": "3 Zn at 2.49 Å and 6 Sr at 3.36 Å", "Si": "3 Zn at 2.49 Å and 6 Sr at 3.35 Å"}, "lowest_mixture_of_other_formulas": [{"formula": "SrZnGe", "space_group": "P6_3/mmc", "share_of_atoms": 0.5, "formation_energy_eV_per_atom": -0.63, "structure_is_by_analogy": true}, {"formula": "SrZnSi", "space_group": "P6_3/mmc", "share_of_atoms": 0.5, "formation_energy_eV_per_atom": -0.519, "structure_is_from": "the Materials Project"}], "energy_above_that_mixture_meV_per_atom": 1}, "structure": {"cell": {"a": 4.307, "c": 9.013}, "sites": [["Sr", "2g", 0, 0, 0.249], ["Zn", "1c", "1/3", "2/3", 0], ["Zn", "1f", "2/3", "1/3", 0.5], ["Ge", "1d", "1/3", "2/3", 0.5], ["Si", "1e", "2/3", "1/3", 0]], "relaxed_in": "r²SCAN", "before_relaxation": {"source": "a calculated one from the Open Quantum Materials Database", "space_group": "P-6m2", "cell": {"a": 4.341, "c": 9.031}, "sites": [["Sr", "2g", 0, 0, 0.2494], ["Zn", "1c", "1/3", "2/3", 0], ["Zn", "1f", "2/3", "1/3", 0.5], ["Ge", "1d", "1/3", "2/3", 0.5], ["Si", "1e", "2/3", "1/3", 0]]}}, "notes_on_the_results": {"notes": ["The formation energy is relative to fcc Sr (ferromagnetic in r²SCAN, unlike the real metal; the moments lower it by about 8 meV per atom), hcp Zn, diamond Ge and diamond Si.", "The relaxed crystal is itself among the listed phases, one from OQMD.", "No lower state came from starting with parallel spins.", "It has no gap, as the valence and conduction bands overlap, by at least 0.49 eV."]}, "run_times": {"relaxation_and_ground_state": ["The learned potential PET-MAD, first guess at the structure, which DFT may not use (6 atoms): 9 s on 4 vCPUs (Intel Xeon).", "r²SCAN single point, 5 runs (6 atoms): from 7 s (256 k-points, light settings) to 18 s (864 k-points) on 4 vCPUs (AMD EPYC), summing to 62 s.", "r²SCAN relaxation (6 atoms, 405 k-points, 5 steps): 17 s on 4 vCPUs (AMD EPYC).", "r²SCAN single point with band energies, 2 runs (6 atoms, 405 k-points): 12 s (bands at 12 k-points) and 22 s (bands at 147 k-points) on 4 vCPUs (AMD EPYC).", "r²SCAN single point with band energies (6 atoms, 405 k-points, bands at 427 k-points): 13 s on 16 vCPUs (AMD EPYC).", "Together these used 12 vCPU-minutes."]}}